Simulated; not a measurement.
{"material": "amorphous SiO₂/largely crystalline HfO₂ with an oxide layer of 75% P and 25% La", "family": "dipole layers between amorphous silica and largely crystalline hafnia", "design": {"dopant": "La", "codopant": "P", "share": 75}, "added_cations_1e14_per_cm2": {"La": 1.81, "P": 5.44}, "method": "Learned potentials made this structure. NEP89 quenched the two films, and PET-MAD relaxed them, and then, with every mass set to 25 u, melted the middle of the stack at 5000 K, held it at 3200 K for 4.5 ps, cooled it to 1400 K in 9 ps and then to 100 K, and relaxed it. r²SCAN at 500 eV (PAW, Γ point, dipole correction) then relaxed it for up to 12 steps, towards 0.12 eV/Å. Atoms tagged 0 stayed where the potentials put them, and those tagged 2 moved as one body. The undoped stacks' and crystalline oxides' values were calculated beforehand in the DFT code, with the same PAW files. A threshold shift is the vacuum step of a blank, which is the same stack with a layer of HfO₂, less this stack's. In trials with P alone, no chain of bonds joined the silica to the hafnia in 3 of 16 cells. The shift of such a cell is that of two separate faces with the oxide between them, and not of a bonded gate stack.", "check_against_measurements": "This method missed its check: for six elements, differences between mean shifts were 0.32 V off, where 0.25 was allowed and predicting no change gives 0.44. That supports a large change's direction, and not its size. The other quantities are unchecked. No measured shift was compared for P.", "limits": "There is no silicon channel, gate metal or fixed charge, and the layer was put at the interface by hand. The potentials have no explicit long-range electrostatics. PET-MAD's energies favour large dipoles more than r²SCAN's do, so it probably exaggerates differences between layers. The slab's free faces can set its gap. The melt's height is fixed by an assumed volume for each oxide, which the added thickness mostly repeats.", "note": "This is one small glass. Its step scatters from glass to glass by 0.6 to 1.2 V, depending on the layer, so only the mean of many is a prediction. A state's shares are as the DFT code divides it among the atoms, and another division would give other shares.", "zero_of_the_shifts": "The blank only adds HfO₂ to HfO₂, which should shift nothing, yet its vacuum step lies 0.26 ± 0.05 V from that of the stack with no layer, for an unknown cause. So the zero of these shifts is unsure by about that much, and those from the blank were mostly more negative than the measured ones.", "threshold_shift_of_all_cells_V": {"mean": -0.51, "standard_error": 0.103, "cells": 127, "mean_from_the_stack_with_no_layer": -0.246}, "r2SCAN": {"vacuum_step_hafnia_less_silica_eV": -1.593, "slab_gap_eV": 4.033, "highest_filled_state_shares": {"O": 0.93, "Si": 0.04, "Hf": 0.0, "La": 0.03, "P": 0.0}, "lowest_empty_state_shares": {"O": 0.39, "Si": 0.0, "Hf": 0.6, "La": 0.0, "P": 0.01}, "threshold_shift_V": 0.178, "largest_force_left_eV_per_angstrom": 1.491, "dopants": {"La": {"effective_coordination_number": 4.85, "oxygen_bond_angstrom": 2.388, "share_of_its_oxygens_on_Si": 0.5, "share_of_its_oxygens_on_Hf": 0.17}, "P": {"effective_coordination_number": 3.92, "oxygen_bond_angstrom": 1.538, "share_of_its_oxygens_on_Si": 0.21, "share_of_its_oxygens_on_Hf": 0.58}}, "Si_O_Si_bridges": 43, "oxygens_on_one_Si": 10, "O_O_bonds": 0}, "structure_from_the_learned_potentials": {"cell_angstrom": [10.5, 10.5, 30.0], "elements": "O O O O O Si Si O Si Si Si O Si Si O O O Si O Si Si O O Si Si Si O O O O O Si O O O O O O O O Si O O O Si O O O O O O O O Si O O O Si Si O Si Si Si O Si O Si O O O O O Hf O O O Hf O Hf O O O O O O O Hf O O O Hf Hf O O O O Hf O O O O O O Hf Hf O Hf O Hf O O Hf O O Hf Hf O O Hf O Hf O Hf O Hf O Hf O O Hf O Hf O O Hf O O O O O O O Hf Hf La O O O O O P O O O O P P O O P O P La P O O O O O O", "tags": "10101100000011110010110100110001001100111010000101011100101101001011011021122222121211221221222121211111111222211122211221121112221212122121121111111111111111111111111111", "positions_angstrom": [[9.325, 7.374, 10.055], [6.463, 9.793, 5.179], [8.283, 6.14, 12.176], [7.145, 3.904, 5.56], [5.812, 6.773, 13.048], [9.287, 0.822, 8.911], [5.062, 9.721, 6.017], [4.737, 3.018, 6.103], [2.286, 0.317, 6.097], [1.471, 7.931, 7.366], [6.609, 5.971, 8.452], [3.157, 4.156, 7.833], [2.423, 5.366, 12.075], [8.496, 6.089, 10.576], [1.155, 8.125, 8.971], [3.528, 4.306, 12.704], [5.326, 6.929, 8.078], [5.747, 4.28, 6.295], [3.189, 6.796, 12.321], [3.699, 2.698, 7.293], [10.448, 8.534, 9.967], [4.828, 2.77, 11.07], [3.79, 0.089, 5.461], [4.906, 3.48, 12.512], [8.681, 3.822, 6.128], [6.807, 9.943, 8.446], [9.811, 9.968, 9.61], [4.694, 8.812, 11.85], [4.597, 8.189, 5.907], [6.177, 4.528, 7.845], [0.676, 4.201, 8.472], [3.955, 1.916, 10.018], [8.748, 3.639, 7.748], [8.982, 10.395, 5.24], [1.022, 5.367, 12.82], [6.964, 6.041, 10.006], [1.889, 9.407, 6.808], [8.011, 6.479, 7.731], [9.747, 2.187, 9.665], [7.663, 0.786, 8.835], [2.159, 4.073, 9.185], [4.516, 2.015, 8.512], [6.293, 4.321, 12.497], [9.978, 0.842, 7.456], [9.97, 1.032, 5.84], [5.452, 10.163, 7.556], [8.366, 7.775, 5.417], [2.456, 2.595, 9.885], [2.732, 6.909, 7.113], [0.508, 8.718, 11.497], [0.962, 0.732, 5.232], [3.986, 10.497, 15.316], [4.101, 0.366, 10.448], [4.46, 7.6, 12.844], [9.45, 2.54, 5.481], [2.49, 1.681, 6.97], [7.708, 5.503, 14.502], [7.912, 9.303, 5.758], [5.378, 10.019, 11.044], [6.283, 9.331, 9.842], [9.066, 6.73, 6.472], [6.981, 5.656, 13.12], [4.341, 6.862, 6.768], [4.889, 5.607, 5.863], [1.031, 0.928, 14.415], [9.337, 5.275, 5.79], [9.73, 3.685, 9.025], [5.065, 2.478, 13.809], [0.046, 7.358, 6.802], [2.347, 5.128, 10.41], [9.225, 4.716, 10.152], [7.828, 9.237, 7.392], [9.629, 9.352, 23.281], [1.885, 1.618, 19.607], [1.143, 10.398, 15.68], [0.241, 0.602, 23.002], [6.96, 7.601, 24.372], [5.809, 2.352, 24.811], [4.369, 2.35, 23.292], [3.001, 9.343, 24.754], [1.967, 9.521, 17.863], [0.556, 5.852, 24.817], [7.077, 0.088, 18.735], [5.809, 5.855, 24.811], [6.594, 5.636, 20.976], [9.253, 7.566, 19.172], [6.961, 4.102, 24.377], [2.999, 5.846, 24.765], [4.281, 9.293, 21.096], [0.242, 4.1, 23.005], [9.626, 2.352, 23.284], [2.953, 7.725, 20.732], [2.964, 0.6, 22.806], [5.489, 4.1, 22.995], [3.0, 2.342, 24.77], [3.042, 3.18, 16.772], [9.627, 5.852, 23.28], [9.776, 3.113, 20.496], [0.557, 2.349, 24.821], [4.192, 7.692, 19.107], [1.17, 4.011, 18.217], [1.769, 9.505, 20.7], [3.515, 4.195, 19.029], [5.974, 1.802, 18.662], [0.199, 2.338, 18.975], [1.384, 7.921, 16.147], [8.139, 0.243, 20.557], [5.49, 7.598, 22.986], [4.372, 5.848, 23.291], [2.966, 7.588, 22.806], [8.248, 2.356, 24.749], [3.151, 0.631, 20.659], [10.109, 9.311, 17.391], [3.928, 5.975, 21.195], [1.709, 7.597, 24.391], [1.707, 4.097, 24.397], [8.217, 4.102, 22.792], [6.867, 9.086, 20.79], [5.647, 9.119, 19.228], [8.216, 0.606, 22.792], [6.958, 0.602, 24.375], [4.559, 0.42, 19.15], [0.205, 9.076, 19.463], [8.248, 9.352, 24.742], [4.79, 4.297, 20.557], [9.843, 0.479, 19.488], [4.03, 2.003, 15.422], [2.964, 4.09, 22.813], [0.558, 9.35, 24.818], [4.374, 9.348, 23.283], [6.245, 9.458, 15.046], [1.709, 0.598, 24.393], [9.809, 2.083, 17.14], [0.245, 7.602, 22.997], [8.04, 4.167, 20.472], [5.809, 9.352, 24.805], [8.249, 5.856, 24.744], [9.454, 9.14, 21.151], [8.219, 7.6, 22.79], [4.33, 2.37, 21.123], [9.241, 5.806, 21.224], [5.487, 0.602, 22.99], [2.861, 7.524, 17.586], [7.884, 7.217, 20.816], [7.415, 0.686, 13.841], [8.759, 6.869, 16.727], [0.958, 10.488, 13.096], [1.615, 7.351, 19.239], [10.043, 1.574, 14.631], [10.091, 3.937, 15.494], [10.375, 9.372, 12.772], [7.966, 2.439, 15.445], [4.11, 8.208, 14.364], [8.318, 5.344, 18.742], [6.183, 3.761, 19.246], [2.61, 4.221, 17.787], [0.944, 9.296, 16.697], [2.238, 1.917, 14.449], [6.28, 0.403, 12.016], [9.432, 2.612, 15.735], [9.058, 10.069, 12.53], [4.798, 9.195, 15.366], [9.926, 6.051, 14.478], [8.334, 6.767, 18.128], [5.492, 1.912, 16.812], [2.791, 5.603, 17.118], [7.396, 2.075, 20.47], [10.299, 8.36, 13.878], [4.568, 8.554, 16.765], [6.971, 7.454, 18.611]]}, "structure_after_r2SCAN": {"cell_angstrom": [10.5, 10.5, 30.0], "elements": "O O O O O Si Si O Si Si Si O Si Si O O O Si O Si Si O O Si Si Si O O O O O Si O O O O O O O O Si O O O Si O O O O O O O O Si O O O Si Si O Si Si Si O Si O Si O O O O O Hf O O O Hf O Hf O O O O O O O Hf O O O Hf Hf O O O O Hf O O O O O O Hf Hf O Hf O Hf O O Hf O O Hf Hf O O Hf O Hf O Hf O Hf O Hf O O Hf O Hf O O Hf O O O O O O O Hf Hf La O O O O O P O O O O P P O O P O P La P O O O O O O", "tags": "10101100000011110010110100110001001100111010000101011100101101001011011021122222121211221221222121211111111222211122211221121112221212122121121111111111111111111111111111", "positions_angstrom": [[9.33, 7.365, 9.962], [6.463, 9.793, 5.179], [8.451, 6.094, 12.136], [7.145, 3.904, 5.56], [5.985, 6.683, 12.738], [9.287, 0.816, 8.91], [5.062, 9.721, 6.017], [4.737, 3.018, 6.103], [2.286, 0.317, 6.097], [1.471, 7.931, 7.366], [6.609, 5.971, 8.452], [3.157, 4.156, 7.833], [2.617, 5.406, 11.989], [8.544, 6.077, 10.518], [1.175, 8.138, 8.969], [3.77, 4.416, 12.641], [5.326, 6.929, 8.078], [5.747, 4.28, 6.295], [3.349, 6.867, 12.17], [3.699, 2.698, 7.293], [10.451, 8.531, 9.946], [4.891, 2.838, 10.951], [3.79, 0.089, 5.461], [5.072, 3.497, 12.394], [8.681, 3.822, 6.128], [6.807, 9.943, 8.446], [9.818, 9.971, 9.622], [4.854, 8.962, 12.024], [4.597, 8.189, 5.907], [6.177, 4.528, 7.845], [0.676, 4.201, 8.472], [3.96, 1.925, 10.01], [8.748, 3.639, 7.748], [8.982, 10.395, 5.24], [1.252, 5.352, 12.783], [6.992, 6.028, 10.004], [1.889, 9.407, 6.808], [8.011, 6.479, 7.731], [9.76, 2.172, 9.67], [7.665, 0.784, 8.833], [2.17, 4.072, 9.17], [4.516, 2.015, 8.512], [6.53, 4.208, 12.394], [9.978, 0.842, 7.456], [9.97, 1.032, 5.84], [5.452, 10.163, 7.556], [8.366, 7.775, 5.417], [2.457, 2.598, 9.888], [2.732, 6.909, 7.113], [0.474, 8.633, 11.494], [0.962, 0.732, 5.232], [4.088, 10.274, 14.951], [4.144, 0.4, 10.507], [4.662, 7.561, 12.755], [9.45, 2.54, 5.481], [2.49, 1.681, 6.97], [7.768, 5.397, 14.445], [7.912, 9.303, 5.758], [5.47, 10.095, 11.06], [6.285, 9.324, 9.841], [9.066, 6.73, 6.472], [7.13, 5.587, 13.026], [4.341, 6.862, 6.768], [4.889, 5.607, 5.863], [1.098, 0.877, 14.324], [9.337, 5.275, 5.79], [9.741, 3.658, 9.01], [5.198, 2.444, 13.653], [0.046, 7.358, 6.802], [2.453, 5.15, 10.349], [9.25, 4.69, 10.136], [7.828, 9.237, 7.392], [10.202, 9.04, 22.966], [2.526, 1.334, 19.386], [1.398, 10.43, 15.635], [0.815, 0.29, 22.686], [7.534, 7.289, 24.057], [6.382, 2.039, 24.496], [4.943, 2.038, 22.976], [3.574, 9.031, 24.438], [2.452, 9.358, 17.643], [1.13, 5.54, 24.502], [7.768, -0.281, 18.272], [6.383, 5.543, 24.496], [7.189, 5.243, 20.64], [9.826, 7.18, 18.921], [7.534, 3.79, 24.062], [3.573, 5.534, 24.45], [4.883, 8.976, 20.773], [0.816, 3.788, 22.689], [10.199, 2.04, 22.969], [3.581, 7.408, 20.404], [3.537, 0.288, 22.491], [6.063, 3.788, 22.68], [3.574, 2.03, 24.455], [3.266, 2.977, 16.576], [10.201, 5.54, 22.965], [10.336, 2.64, 20.588], [1.13, 2.037, 24.506], [4.759, 7.431, 18.734], [1.624, 3.849, 18.234], [2.398, 9.192, 20.395], [4.047, 4.06, 18.702], [6.758, 1.495, 18.001], [0.814, 2.076, 18.982], [1.966, 7.921, 15.783], [8.716, -0.067, 20.192], [6.064, 7.286, 22.671], [4.945, 5.536, 22.976], [3.54, 7.276, 22.49], [8.821, 2.043, 24.434], [3.851, 0.326, 20.353], [10.612, 8.966, 17.201], [4.564, 5.674, 20.875], [2.282, 7.285, 24.075], [2.281, 3.785, 24.082], [8.79, 3.79, 22.477], [7.452, 8.78, 20.39], [6.236, 8.85, 18.807], [8.79, 0.294, 22.477], [7.531, 0.29, 24.059], [5.342, 0.228, 18.89], [0.787, 8.748, 19.225], [8.821, 9.04, 24.427], [5.354, 3.956, 20.188], [10.494, 0.17, 19.274], [4.111, 1.803, 15.152], [3.538, 3.777, 22.498], [1.131, 9.037, 24.503], [4.947, 9.036, 22.968], [6.507, 9.52, 14.726], [2.283, 0.286, 24.077], [10.382, 1.903, 17.203], [0.818, 7.29, 22.681], [8.627, 3.832, 20.202], [6.383, 9.04, 24.489], [8.822, 5.544, 24.429], [10.004, 8.804, 20.852], [8.792, 7.288, 22.474], [4.851, 2.091, 20.866], [9.8, 5.478, 20.912], [6.061, 0.29, 22.674], [3.364, 7.352, 17.256], [8.427, 6.903, 20.52], [7.52, 0.925, 13.75], [9.349, 6.557, 16.49], [0.969, 10.406, 13.046], [2.204, 7.09, 18.907], [10.1, 1.495, 14.658], [10.17, 3.822, 15.54], [10.374, 9.285, 12.785], [8.161, 2.176, 16.073], [4.506, 7.907, 14.389], [8.922, 4.93, 18.433], [6.688, 3.368, 18.844], [2.989, 4.075, 17.591], [1.413, 9.167, 16.479], [2.299, 1.871, 14.225], [6.441, 0.544, 11.891], [9.681, 2.466, 15.935], [9.063, 10.0, 12.585], [5.118, 9.142, 15.15], [10.055, 5.899, 14.32], [8.919, 6.382, 17.882], [5.636, 1.486, 16.37], [3.105, 5.424, 16.832], [7.98, 1.75, 20.035], [10.373, 8.273, 13.885], [5.091, 8.627, 16.625], [7.541, 7.04, 18.319]]}, "run_times": ["melt and quench of 2 cells with the learned potential PET-MAD, 64 runs (170 atoms): 2,454 to 5,757 s each on 4 vCPUs (AMD EPYC, Intel Xeon).", "r²SCAN relaxation, 128 runs (170 atoms): 108 to 1,222 s each on 16 vCPUs (AMD EPYC, Intel Xeon).", "HSE06 single point, 4 runs (170 atoms): 408 to 921 s each on 16 vCPUs (AMD EPYC, Intel Xeon)."]}